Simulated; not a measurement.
{"formula": "Ba5Nb4O15", "space_group": "P-3m1", "property": "the electronic and static permittivities, Born charges and optical vibrations at Γ", "method": {"name": "the dielectric response, starting from the crystal as relaxed in revPBE", "program": "our DFT code", "run_in": "revPBE", "as_run": ["Our DFT code calculated the response to a field and the vibrations at Γ by perturbation theory in revPBE, for the relaxed crystal."], "by_quantity": ["birefringence: revPBE, of the electrons alone, at long wavelengths; in size", "refractive index: revPBE, of the electrons alone, at long wavelengths"], "in_general": "Perturbation theory gives the electronic permittivity and, except in most magnets, the Born charges. Where it can't take the ground state's functional, another stands in. Harmonic vibrations give the ions' part. Against measurements, r²SCAN's electronic permittivity was typically 5% off (HSE06's 2%), at worst 31% high or 66% low, and the top frequency 3%. Across 120 crystals, r²SCAN's static permittivity was typically 4% off below 20, and 21% above. Our DFT code gives the electrons' response and force constants. A repeat uses VASP. Our own scripts take slopes where runs give only forces or Berry phases, impose symmetry and sum rules, find the modes, and apply Gonze and Lee's formulas."}, "notes": ["Our DFT code calculated the response to a field and the vibrations at Γ by perturbation theory in revPBE, for the relaxed crystal."], "caution": "Some of these results are doubtful; see the notes after them.", "values": {"electronic_permittivity": 4.92, "static_permittivity": null, "refractive_index": 2.218, "birefringence": 0.149, "lowest_optical_vibration_at_Γ_in_cm⁻¹": -53, "highest_vibration_at_Γ_without_the_longitudinal_shift_in_cm⁻¹": 810, "highest_vibration_at_Γ_with_the_longitudinal_shift_in_cm⁻¹": 815}, "structure": {"cell": {"a": 5.888, "c": 12.033}, "sites": [["Ba", "1a", 0, 0, 0], ["Ba", "2d", "1/3", "2/3", 0.2068], ["Ba", "2d", "1/3", "2/3", 0.5711], ["Nb", "2c", 0, 0, 0.3156], ["Nb", "2d", "1/3", "2/3", 0.8954], ["O", "3e", 0.5, 0, 0], ["O", "6i", 0.1623, 0.8377, 0.3854], ["O", "6i", 0.1705, 0.8295, 0.8094]], "relaxed_in": "revPBE", "starting_structure": "a measured one from the Crystallography Open Database"}, "notes_on_the_results": {"notes": ["Electronic permittivity ε∞, with the ions held: 5.14 in the plane of a and b and 4.48 along c, with a mean of 4.92. Well below the gap and above the vibrations, the mean gives a refractive index of 2.218, and the birefringence is 0.149, with the lower index for a field along c.", "Born charges in e, as means over directions, with their range over an element's sites: Ba +2.63 to +3.19, Nb +5.69 to +7.22, O −3.03 to −2.40.", "The static permittivity is too unsure to count as a result. A vibration at Γ is imaginary, at 53i cm⁻¹, so in revPBE the crystal would distort, unless zero-point motion or heat holds it. The ions' response holds only at a minimum. Moving the atoms along the vibration at 53i cm⁻¹ would lower the space group to Cm or C2, or further, depending on how its components are combined. From the electrons and the real vibrations alone, the static permittivity would be 19.1 in the plane of a and b and 33.6 along c, with a mean of 23.9.", "Optical vibrations at Γ, without the longitudinal shift, run from 53i to 810 cm⁻¹, and number 69. The lowest one's kinetic energy is 89% O, and the highest one's 94% O. With the field that a long polar wave brings, the highest frequency in any direction is 815 cm⁻¹.", "By site, the lowest vibration's kinetic energy is 64% O1 and 24% O3."], "on_the_method": {"caveats": ["The static permittivity is too unsure to count as a result. A vibration at Γ is imaginary, at 53i cm⁻¹, so in revPBE the crystal would distort, unless zero-point motion or heat holds it."]}}, "run_times": {"this_calculation": ["Our DFT code, revPBE DFPT Γ-point phonons, permittivity and Born charges with their ground state (24 atoms, 75 k-points, 144-point k-mesh for the field's response in a reduced basis): 12 min on 16 vCPUs (Intel Xeon)."]}}